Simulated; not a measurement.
{"formula": "AgCrSnS3", "space_group": "Cmcm", "property": "magnetocrystalline anisotropy and orbital moments", "method": {"name": "r²SCAN with spin–orbit coupling, in the projected form, by second variation, without the spins' canting", "program": "dft", "known_error": "On insulators with first-row d³ or high-spin d⁵ ions in our tests, it missed the measured anisotropy by up to 0.35 meV per magnetic atom. On eight of those in the DFT code, second variation missed by up to 0.13 meV, which was half of that crystal's measured value, and gave the wrong sign for one with a tiny anisotropy. r²SCAN has no unique form for spins that can tilt. On 60 random magnets with small cells, in the DFT code but with older PAW data and coarser k-meshes, the spin–orbit part in its multicollinear form, which we trust less, differed from the projected form's by a median of 21%, and had the other sign for 6."}, "notes": ["These values belong to the calculated collinear order, which may well not be the real one, and another order would have others.", "The anisotropy is for 0 K, and includes the dipolar energy. We haven't tested the orbital moments against measurements.", "An element's sites are numbered as they come in the structure.", "The remaining notes are on the crystal's structure and ground state.", "r²SCAN can choose the wrong magnetic order, or give one to a crystal that really has none."], "caution": "The crystal's structure or ground state is in some doubt; see the notes after the results.", "values": {"anisotropy_constant_MJ_per_m3": 0.11, "anisotropy_energy_meV_per_magnetic_atom": 0.088, "easy_axis": "a", "hard_axis": "c", "direction_is_clear_of_the_known_error": false, "orbital_moments_μB": {"spins along a": {"Cr": -0.022}, "spins along b": {"Cr": -0.022}}}, "structure": {"cell": {"a": 3.58, "b": 14.704, "c": 9.624}, "sites": [["Ag", "4c", 0, 0.3169, 0.25], ["Cr", "4a", 0, 0, 0], ["Sn", "4c", 0, 0.6626, 0.25], ["S", "4c", 0, 0.0376, 0.25], ["S", "8f", 0, 0.3903, 0.0219]], "relaxed_in": "r²SCAN", "starting_structure": "a calculated one from the Open Quantum Materials Database"}, "ground_state": {"method": "r²SCAN", "program": "dft", "energy_above_hull_meV_per_atom": 54, "magnetic_order": "antiferromagnetic"}, "notes_on_the_results": {"notes": ["In the calculated order, spins are parallel out to 3.58 Å, and opposed in all of the Cr–Cr pairs at 4.81 Å and in all at 6.00 Å. The real crystal's pattern can be another.", "Spin–orbit coupling is added to the collinear state by second variation. In r²SCAN the spin moments within atomic spheres are Cr ±2.74, S2 ±0.05 μB. Without spin–orbit coupling, and on a rough k-mesh, the gap is about 0.6 eV.", "The easiest direction comes out as a. Spins along b cost 0.088 meV per magnetic atom more, and along c, the hardest, 0.127. The barrier between the first two is K = 0.112 MJ/m³, to within about 0.001 from the k-points and their smearing. In our tests on insulators semilocal functionals have missed by as much as this K, so which direction is easiest is in some doubt.", "In meV per magnetic atom, the energy along b less that along a is made of +0.063 from spin–orbit coupling in second variation and +0.026 from the dipolar fields between the atoms (without a sample's shape). Half the change in each element's spin–orbit energy is Ag −0.004, Cr +0.009, Sn +0.056, S +0.004. That splits what two elements cause together equally between them, and would add up to the first part if second order were exact.", "Orbital moments are means over a site's atoms, projected on orthogonalised (Löwdin) atomic orbitals, in second variation, and positive where parallel to the atom's spin.", "The dipolar part is summed over the spin density of the run without spin–orbit coupling. It leaves out each atom's field on itself, taking an atom to be all the points that lie nearest to it. With touching spheres as the atoms, it would be +0.024 meV per magnetic atom, in place of +0.026.", "In its projected form, r²SCAN sees the spin density only along the direction that is being tested, so a tilt of the spins away from that direction has no exchange field. Symmetry lets the spins cant when they lie along some of these directions. The projected form leaves out the energy of that canting, which can exceed the whole anisotropy, and reverse its sign. Second variation in the multicollinear form, which includes canting but can also give an ion a false anisotropy, above all one of spin ½, would make the whole energy along b less that along a +0.095 meV per magnetic atom, in place of +0.088.", "The finest k-mesh has 648 points, with a smearing of 0.05 eV. The directions are compared by their free energies at that smearing. The PAW data and the cutoff, of 528 eV, are the defaults of the DFT code.", "The remaining notes are on the crystal's structure and ground state.", "In rougher runs, whose k-points may differ, another magnetic order lies only 3.5 meV per Cr above the one that is given, and has a gap in r²SCAN that is about 0.4 eV narrower.", "Without a U, the gap in r²SCAN of a compound with moments on an open d shell can be several times too narrow."]}, "run_times": {"this_property": ["r²SCAN single point (12 atoms, 81 k-points, spin-polarised): 36 s on 4 vCPUs (Intel Xeon).", "NumPy and SciPy, dipolar sum over the spin density: 14 s on 4 vCPUs (Intel Xeon).", "r²SCAN single point with force-theorem magnetic anisotropy, continued from the converged state, 2 runs (12 atoms, 81 k-points, 648-point k-mesh for the non-self-consistent bands, spin-polarised): 5.7 to 6.0 min each on 4 vCPUs (Intel Xeon).", "Together these used 50 vCPU-minutes."]}}